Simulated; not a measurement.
{"formula": "K4Pu3SbTe8", "space_group": "R-3m", "property": "Mössbauer parameters", "of": {"nucleus": "121Sb"}, "method": {"name": "r²SCAN+rVV10", "program": "dft", "known_error": "In our tests its isomer shifts missed 16 measured ones by 0.5 mm/s on average, and its quadrupole couplings missed 83 measured ones of various elements, three of them Sb's, by 10% in the median."}, "notes": ["The parameters are for atoms at rest. Velocities are for the γ ray of 37.13 keV. The coupling is eQVzz, for the ground level's tabulated quadrupole moment Q of −543 mb (Stone, IAEA, INDC(NDS)-0833, 2021).", "The hyperfine field rests on the calculated magnetic order, leaves out its orbital and dipolar parts, and isn't given as a value. At Sb in Pd₂MnSb it was 15% too large (Phys. Rev. C 13, OSTI 7362589).", "The isomer shift is against InSb, from the density at the nucleus by a straight line that is fitted to the measured shifts of 16 sites. In our tests that line put InSb itself at +0.47 mm/s, and not at zero. How well it ranks similar crystals hasn't been tested.", "Spin–orbit coupling is left out, which can move the gradients at and beside Pu, Sb and Te. In our tests it moved some heavy elements' by next to nothing, and Bi's in Bi₂Se₃ by over half.", "The gradients are those of the magnetic state, whose order, uneven filling of the orbitals or slight distortion can give a site a gradient or an asymmetry that the structure's symmetry forbids.", "The remaining notes are on the crystal's structure and ground state.", "A partly filled 5f shell has several states in r²SCAN, and a calculation can end in one that is up to 0.1 eV per atom above the lowest, with another gap and another ranking of the magnetic orders.", "With moments on an open 5f shell, the gap in r²SCAN+rVV10 was typically one to two thirds of HSE06's in our tests, both without spin–orbit coupling, which may narrow them.", "With spin–orbit coupling a gap in r²SCAN+rVV10 is usually too narrow, so it needn't be nearer the real one than the gap without.", "r²SCAN+rVV10 can choose the wrong magnetic order, or give one to a crystal that really has none."], "caution": "The crystal's structure or ground state is in some doubt; see the notes after the results.", "structure": {"cell": {"a": 9.124, "c": 24.129}, "sites": [["K", "3a", 0, 0, 0], ["K", "9e", 0.5, 0, 0], ["Pu", "9d", 0.5, 0, 0.5], ["Sb", "3b", 0, 0, 0.5], ["Te", "6c", 0, 0, 0.2385], ["Te", "18h", 0.1643, 0.8357, 0.5705]], "relaxed_in": "r²SCAN+rVV10", "starting_structure": "a calculated one from the Alexandria database"}, "values": {"sites": {"Sb": {"isomer_shift_mm_per_s": -7.13, "quadrupole_coupling_mm_per_s": 1.79, "Vzz_1e21_V_per_m2": -4.08, "asymmetry": 0, "Vzz_axis": "along c", "contact_hyperfine_field_T": null}}}, "ground_state": {"method": "r²SCAN+rVV10", "program": "dft", "energy_above_hull_meV_per_atom": 0, "magnetic_order": "ferromagnetic", "kind_of_order_is_decided_in_this_method": false}, "notes_on_the_results": {"notes": ["At Sb the calculation gives a contact hyperfine field of −18.0 T, counted as positive along the crystal's net spin moment.", "By Löwdin's projections, Sb's valence shell holds 1.96 s and 2.53 p electrons, of which the p orbital along the axis of Vzz holds 0.88 electrons, and the two across it 0.82 each on average. These counts move charge from anions to cations, so they compare only between sites with like neighbours, and to about 0.03 electron. In our tests an imbalance of under 0.2 electron followed the gradient poorly. In a few test crystals an s electron was worth about −19 mm/s of shift, and a p electron +1.", "The remaining notes are on the crystal's structure and ground state.", "The ground state's moments on plutonium are the spins alone, without the orbital moments that spin–orbit coupling brings. The real moments on plutonium, and their order, may be quite different, or they may vanish.", "The magnetic order is undecided, since the lowest states are too close to rank with confidence."]}, "run_times": {"this_property": ["r²SCAN+rVV10 single point with electric field gradients (16 atoms, 4×4×4 k-mesh, spin-polarised): 1.7 min on 16 vCPUs (Intel Xeon).", "r²SCAN+rVV10 single point (16 atoms, 4×4×4 k-mesh, spin-polarised): 90 s on 16 vCPUs (Intel Xeon).", "Together these used 51 vCPU-minutes."]}}